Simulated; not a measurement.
{"material": "amorphous Co₅₃Fe₂₇B₁₂Si₈", "nominal_atomic_percent": {"B": 12.0, "Co": 53.0, "Fe": 27.0, "Si": 8.0}, "how_its_cells_were_made": "The learned potential PET-OMat-S 1.0 cooled 4 melts of about 100 atoms (starting temperature 2600 to 2900 K) at 71 to 80 K/ps, with its pressure corrected to DFT's, to 45% of their starting temperature, and then to 300 K in a few ps. VASP, in r²SCAN at one k-point, with collinear spin from a ferromagnetic start, then relaxed each glass's atoms and volume at 0 K. So fast a quench leaves more disorder than a real glass has, and the composition may really crystallise or unmix.", "cell": "Number 1 of 4. One cell's values scatter about the glass's.", "atoms_in_the_cell": {"B": 12, "Co": 52, "Fe": 27, "Si": 8}, "structure": {"method": "A learned potential's quench, relaxed in r²SCAN by VASP.", "cubic_cell_side_angstrom": 10.152, "positions_angstrom": {"B": [[9.81, 7.36, 2.91], [1.56, 2.5, 4.79], [0.08, 9.08, 6.65], [4.39, 9.86, 3.13], [9.46, 1.71, 7.97], [1.34, 1.47, 0.12], [0.03, 5.36, 0.42], [1.92, 2.67, 6.49], [4.89, 2.88, 6.47], [0.11, 4.97, 4.53], [3.74, 1.63, 8.42], [6.9, 7.16, 7.46]], "Co": [[7.17, 10.09, 4.56], [8.19, 5.61, 0.35], [4.89, 10.06, 7.83], [1.05, 0.64, 6.91], [1.65, 6.46, 1.83], [10.06, 2.81, 6.22], [8.13, 9.65, 0.53], [6.15, 5.8, 3.83], [5.9, 6.54, 9.22], [9.41, 1.64, 10.11], [6.23, 1.27, 6.36], [3.45, 3.08, 5.04], [10.04, 6.23, 8.75], [8.08, 7.75, 9.11], [0.26, 0.88, 4.53], [1.2, 6.82, 4.09], [1.6, 9.02, 5.15], [3.18, 4.55, 1.36], [8.88, 7.57, 6.9], [6.66, 7.62, 1.12], [3.71, 6.08, 3.22], [8.28, 4.28, 4.19], [7.14, 5.63, 5.93], [9.5, 5.14, 6.44], [4.55, 9.11, 1.07], [0.45, 9.76, 0.39], [1.77, 4.77, 5.74], [8.78, 0.57, 6.39], [1.22, 2.39, 8.52], [5.5, 2.59, 8.4], [8.88, 6.57, 4.51], [4.94, 1.42, 4.36], [6.75, 2.32, 3.01], [4.63, 1.45, 2.07], [4.04, 6.86, 1.05], [9.33, 9.7, 8.49], [8.72, 0.83, 2.57], [2.94, 8.43, 3.02], [1.97, 4.57, 3.47], [5.09, 7.28, 6.68], [5.08, 0.86, 9.99], [3.41, 1.17, 6.5], [0.96, 7.01, 6.43], [5.47, 3.24, 0.86], [2.19, 8.31, 0.58], [0.72, 1.4, 2.06], [2.93, 8.88, 7.01], [0.06, 3.05, 3.52], [6.99, 9.19, 7.09], [2.53, 0.17, 9.04], [9.37, 8.86, 4.78], [8.16, 8.56, 2.81]], "Fe": [[7.76, 3.18, 7.06], [8.55, 3.44, 1.62], [3.32, 3.6, 7.64], [7.4, 1.04, 8.56], [9.41, 3.77, 9.06], [2.69, 0.31, 1.41], [4.32, 4.81, 9.52], [3.07, 6.18, 7.49], [9.67, 7.58, 0.77], [2.63, 0.62, 4.05], [5.59, 4.86, 7.45], [7.91, 5.52, 8.1], [4.37, 5.15, 5.42], [3.89, 7.96, 9.03], [2.05, 6.04, 9.75], [9.92, 5.27, 2.47], [3.23, 2.52, 0.01], [6.37, 10.03, 2.28], [0.67, 9.18, 2.74], [3.23, 7.29, 5.21], [5.37, 7.99, 3.34], [0.99, 3.57, 0.92], [4.84, 9.4, 5.37], [2.67, 2.57, 2.68], [1.14, 8.27, 8.52], [6.24, 3.51, 5.07], [4.79, 3.89, 3.11]], "Si": [[5.78, 5.43, 1.41], [1.17, 4.57, 7.86], [6.91, 3.99, 9.49], [7.15, 1.63, 0.82], [6.19, 9.0, 9.42], [7.89, 6.23, 2.49], [7.02, 7.86, 5.15], [8.29, 2.03, 4.72]]}}, "density": {"method": "The volume that VASP's r²SCAN gave after the learned potential's quench.", "known_error": "Against 31 measured amorphous metals it was 3% high on average, and its root-mean-square error in a change was 9%.", "g_per_cm3": 7.82}}